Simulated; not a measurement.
{"formula": "BaAuScSe2S", "space_group": "Cmcm", "property": "refractive index and optical absorption", "method": {"name": "r²SCAN by independent particles, moved to HSE06's gap, without excitons, local fields, phonons or spin–orbit coupling", "program": "dft", "known_error": "In our tests on 54 crystals with direct gaps over 1.2 eV, it missed the refractive index measured below the gap by 3% on average, while Abbe numbers were about a quarter too high, and absorption near the edge was often only half the measured."}, "notes": ["If p, d or f levels of Au form a band edge, spin–orbit coupling mixes them, which can brighten a weak or forbidden transition, though not one that parity forbids, and can shrink the spread between polarisations.", "The onsets share the error of HSE06's gap. In our tests on 150 semiconductors to which it gave 1 to 4 eV, HSE06 missed the measured gap by 0.3 eV on average, and was up to about 1 eV too narrow in ionic ones.", "The remaining notes are on the crystal's structure and ground state.", "The gap in r²SCAN is typically 20 to 30% too narrow, by our tests."], "caution": "Some of these results are doubtful; see the notes after them.", "structure": {"cell": {"a": 4.093, "b": 13.878, "c": 10.278}, "sites": [["Ba", "4c", 0, 0.2558, 0.25], ["Au", "4c", 0, 0.5351, 0.25], ["Sc", "4a", 0, 0, 0], ["Se", "8f", 0, 0.3662, 0.5404], ["S", "4c", 0, 0.9291, 0.25]], "relaxed_in": "r²SCAN", "starting_structure": "a calculated one from the Open Quantum Materials Database"}, "values": {"refractive_index_at_long_wavelengths": 2.76, "electronic_permittivity": 7.61, "refractive_index_at_589_nm": 3.09, "refractive_index_at_589_nm_by_polarisation": {"along a": 3.13, "along b": 2.97, "along c": 3.18}, "birefringence_at_long_wavelengths": 0.14, "birefringence_at_589_nm": 0.213, "abbe_number": null, "onset_of_direct_absorption_at_1_per_μm_eV": 1.96, "onset_above_band_gap_eV": 0.3, "onset_of_direct_absorption_at_10_per_μm_eV": 2.95, "direct_absorption_at_589_nm_per_μm": 1.3, "efficiency_of_an_ideal_solar_cell_0.5_μm_thick_by_direct_absorption_percent": 17.6}, "ground_state": {"method": "r²SCAN", "program": "dft", "energy_above_hull_meV_per_atom": 93, "magnetic_order": "none"}, "notes_on_the_results": {"notes": ["Every transition is moved up by 0.62 eV, which makes the least direct gap 1.91 eV, as in HSE06. The band gap in HSE06 is 1.67 eV, and without phonons nothing is absorbed between the two.", "The transition across r²SCAN's least direct gap, at Γ, is weak: its Kane energy 2|p|²/m is 0.18 eV, as a mean over polarisations (0.54 along a, 0.00 along b and 0.00 along c). The first transition at that point whose mean Kane energy is 1 eV or more lies 1.00 eV higher.", "Some polarisation reaches 1 per μm at 1.92 eV, and at 2.30 eV all of them do, a spread of 0.38 eV. By axis, it is first reached at 1.92 eV along a, 2.30 eV along b and 2.23 eV along c.", "Up to 9 eV, the mean ε₂, smoothed by 0.1 eV, has peaks of 11 at 3.5 eV, 9.0 at 4.4 eV and 7.6 at 7.0 eV.", "Light of 589 nm lies above the direct gap, so the index there is the real part of a complex one, which we haven't tested and which can change fast with the wavelength. The mean index rises by 0.2740 from 656 to 486 nm, for an Abbe number of 7.6, which doesn't count, since the crystal absorbs at or near those wavelengths.", "Sunlight (AM1.5G) offers 23.5 mA/cm² above the band gap of 1.67 eV, of which a film 500 nm thick on a mirror, with no reflection at its front, absorbs 14.1 by direct transitions. With only the radiative loss of a perfect absorber with that gap, a film's efficiency would be 17.6%."]}, "run_times": {"this_property": ["HSE06 single point with band energies (12 atoms, 81 k-points, bands at 5 k-points): 42 s on 16 vCPUs (AMD EPYC).", "r²SCAN single point with independent-particle optics (12 atoms, 81 k-points, 152 bands, k·p interpolation between the k-points): 75 s on 4 vCPUs (AMD EPYC).", "r²SCAN single point with independent-particle optics (12 atoms, 81 k-points, 1 k-point for the optics, 39 empty bands): 22 s on 4 vCPUs (AMD EPYC).", "Together these used 18 vCPU-minutes."]}}